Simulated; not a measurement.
{"material": "AlN with Gd on 25% of the cation sites, stress-free", "series": ["AlN with 12 X on cation sites, in a cell of 48 formula units, stress-free: the element X changes", "AlN with n Gd on cation sites, in a cell of 48 formula units, stress-free: the number n changes"], "method": "Plane-wave PAW DFT in our DFT code, with static nuclei, in a neutral periodic cell of 48 formula units, Al36Gd12N48. Structures were searched with the learned potential PET-MAD, which also proposed the steps, and relaxed on r²SCAN+rVV10's forces at the k-point (¼, ¼, ¼). Values in r²SCAN, PBEsol and LDA are each relaxed again in that functional, on its own lattice, and HSE06's are single points on the r²SCAN+rVV10 structures. Energies, gaps and charges are taken on four k-points that include Γ, after a search for lower electronic states, which also tries spin in the main method, and in the others if the gap is narrow. A gap is between the last filled and the first empty level there, a defect's included. The smooth cutoff is centred at 570 eV, or 510 eV in HSE06. The cell's size and c/a are free, and it keeps its hexagonal shape. The cations are in one fixed quasi-random arrangement. The 4f shell of Gd is held in the core. Coordinations are Hoppe's effective ones, with their weighted bond lengths. The dopants' and vacancies' sites aren't searched again in the reversed state, so it can differ in energy. Uniform reversal is a climbing elastic band on which the columns of atoms along c are held in step. The atoms are otherwise free. A barrier is its top over the starting state. That top wasn't tested for a second unstable direction, so a lower way may lie beside it. The polarisation is half the charge that a reversal moves along c, by Berry phases. Those phases, and the images' and the reversed state's energies, are at (¼, ¼, ¼). The steepest slope is the field along c at which the band's own path would run downhill throughout. Nothing is relaxed in a field, so it only estimates the intrinsic coercive field. Real films switch by nuclei and moving walls, at lower fields. The free path holds no atoms, and its barrier depends on the cell's size. It was searched with PET-MAD, on which its way between the saddles rests. The other methods have only the saddle that is highest in the main one.", "known_errors": ["The checks against measurements give mean differences, for r²SCAN+rVV10 unless another method is named. Our marks were set beforehand. A value's is in brackets, and changes between compositions or stresses have to be within 50% of their size, with 80% going the right way.", "The polarisation, against the remanent one of AlScN, AlBN, AlYN, AlGdN, GaScN and ZnMgO films: 7% off on 15 values (mark 10%); the changes are 37% off; 6 of 6 go the right way. This met our marks.", "The steepest slope of a uniform reversal's energy against its polarisation, in stress-free cells, against alloy films' coercive fields: 4.0 times as large on 9 values (mark 50%). This missed our marks. In clamped AlScN it's 6 times. Films switch by nuclei and moving walls.", "That slope's relative changes, against those of coercive fields: the changes are 39% off; 12 of 14 go the right way. This met our marks.", "Barriers have no measured values. Other dopants weren't checked, nor the effects of vacancies.", "VASP's r²SCAN+rVV10 differs by 1% on 6 barriers (of 228 meV per formula unit on average).", "In undoped crystals, on 24 barriers (of 409 meV per formula unit on average), the differences from the RPA are 3% for r²SCAN+rVV10, 4% for r²SCAN, 8% for PBEsol, 4% for LDA and 2% for HSE06.", "The free path is searched twice, the second time harder, and the lower sound one is kept. ", "Our DFT code warns that the Berry phases' mesh is coarse, but 2×2×4 k-points changed 7 polarisations by 0.2% at most.", "Another quasi-random arrangement of the dopants changed 12 uniform barriers by 4% on average, and 19 meV per formula unit at most."], "starting_state": {"r²SCAN+rVV10": {"a_A": 3.287, "c_A": 5.167, "c_over_a": 1.572, "mean_u": 0.3877, "least_and_most_buckling_of_a_column_A": [0.17, 0.75], "volume_per_cation_site_A3": 24.17, "by_element": {"Al": {"coordination": 3.9, "bond_A": 1.915, "bader_charge_e": 2.48}, "Gd": {"coordination": 4.1, "bond_A": 2.255, "bader_charge_e": 1.86}, "N": {"coordination": 3.4, "bond_A": 1.943, "bader_charge_e": -2.33}}}, "gap_eV": {"r²SCAN+rVV10": 3.12, "HSE06": 3.88}}, "uniform_reversal": {"by the layered hexagonal structure": {"motion": "Each buckled layer flattens, and buckles the other way.", "barrier_meV_per_formula_unit": {"r²SCAN+rVV10": 277.4, "r²SCAN": 284.1, "PBEsol": 230.4, "LDA": 234.1, "HSE06": 272.4}, "polarisation_uC_per_cm2": {"r²SCAN+rVV10": 114.1, "r²SCAN": 113.9, "PBEsol": 113.0, "LDA": 114.6}, "steepest_slope_as_a_field_there_and_back_MV_per_cm": {"r²SCAN+rVV10": [30.5, 27.7], "r²SCAN": [31.4, 28.7], "PBEsol": [25.8, 23.7], "LDA": [26.6, 24.2]}, "reversed_state's_energy_meV_per_formula_unit": {"r²SCAN+rVV10": 12.2, "r²SCAN": 12.1, "PBEsol": 11.0, "LDA": 11.4}, "r²SCAN+rVV10": {"anions'_mean_travel_against_the_cations_A": 1.156, "effective_charge_of_an_anion_over_that_travel_e": -2.98, "images": {"charge_switched_uC_per_cm2": [0.0, 6.1, 15.0, 28.4, 48.9, 77.7, 112.5, 146.9, 176.2, 197.6, 212.0, 221.6, 228.1], "energy_meV_per_formula_unit": [0.0, 12.5, 51.1, 111.2, 184.0, 249.7, 276.9, 251.5, 190.2, 121.3, 62.8, 24.7, 12.2], "largest_force_left_eV_per_A": 0.03}}, "top": {"r²SCAN+rVV10": {"a_A": 3.46, "c_A": 4.546, "c_over_a": 1.314, "mean_u": 0.4985, "least_and_most_buckling_of_a_column_A": [-0.01, 0.03], "volume_per_cation_site_A3": 23.56, "by_element": {"Al": {"coordination": 4.0, "bond_A": 1.954, "bader_charge_e": 2.49}, "Gd": {"coordination": 4.7, "bond_A": 2.267, "bader_charge_e": 1.86}, "N": {"coordination": 3.7, "bond_A": 1.988, "bader_charge_e": -2.34}}}, "gap_eV": {"r²SCAN+rVV10": 1.7, "HSE06": 2.39}}}}, "lowest_free_path_found": {"search": "PET-MAD relaxed 10 paths, towards 1 reversed state. The one that was kept, by its r²SCAN+rVV10 top, began as the route by the layered hexagonal structure, taken by single columns. It has 18 high summits in PET-MAD, of which r²SCAN+rVV10 refined 2.", "barrier_meV_per_formula_unit": {"r²SCAN+rVV10": 57.3, "r²SCAN": 51.7, "PBEsol": 58.6, "LDA": 62.6, "HSE06": 49.3}, "r²SCAN+rVV10": {"barrier_eV_per_cell": 2.75, "barrier_over_the_lowest_uniform_one": 0.21, "columns_at_the_top": {"under a fifth of the way": 7, "on their way": 1, "over four fifths of the way": 16}}, "top": {"r²SCAN+rVV10": {"a_A": 3.291, "c_A": 5.28, "c_over_a": 1.605, "mean_u": 0.5407, "least_and_most_buckling_of_a_column_A": [-0.8, 0.75], "volume_per_cation_site_A3": 24.76, "by_element": {"Al": {"coordination": 3.9, "bond_A": 1.905, "bader_charge_e": 2.49}, "Gd": {"coordination": 4.1, "bond_A": 2.267, "bader_charge_e": 1.89}, "N": {"coordination": 3.4, "bond_A": 1.931, "bader_charge_e": -2.34}}}, "gap_eV": {"r²SCAN+rVV10": 2.84, "HSE06": 3.52}}}, "changes": {"from": "AlN, stress-free", "the barrier to uniform reversal by the layered hexagonal structure, in meV per formula unit": {"r²SCAN+rVV10": 51.2, "r²SCAN": 49.3, "PBEsol": 35.9, "LDA": 40.0, "HSE06": 48.8, "methods_agree_on_the_sign": "yes"}, "the barrier on the lowest free path found, in meV per formula unit": {"r²SCAN+rVV10": -37.7, "r²SCAN": -39.7, "PBEsol": -33.9, "LDA": -33.4, "HSE06": -42.7, "methods_agree_on_the_sign": "yes"}, "the polarisation that reverses by the layered hexagonal structure, in μC/cm²": {"r²SCAN+rVV10": -20.9, "r²SCAN": -20.8, "PBEsol": -20.8, "LDA": -21.4, "methods_agree_on_the_sign": "yes"}}, "r²SCAN+rVV10_structure_at_the_top_by_the_layered_hexagonal_structure": {"cell_A": [[10.379, 0.0, 0.0], [0.0, 11.985, 0.0], [0.0, 0.0, 9.092]], "fractional_positions": {"Al": "0.9929 0.0078 0.9699; 0.1432 0.2537 0.9894; 0.9909 0.1612 0.2314; 0.1588 0.4175 0.2009; 0.9942 0.0058 0.4755; 0.1451 0.2568 0.4546; 0.9893 0.1687 0.7126; 0.1473 0.4141 0.7419; 0.9931 0.5024 0.9554; 0.0007 0.6720 0.2457; 0.1500 0.9231 0.2380; 0.9958 0.5006 0.4878; 0.1538 0.7579 0.4744; 0.9890 0.6680 0.7015; 0.1512 0.9201 0.7104; 0.3214 0.1815 0.2253; 0.5079 0.4098 0.2269; 0.5091 0.2483 0.4632; 0.3369 0.4896 0.9752; 0.5111 0.7392 0.9560; 0.5075 0.9209 0.2342; 0.5106 0.7513 0.4876; 0.5112 0.9096 0.7121; 0.8404 0.2495 0.9593; 0.6749 0.1571 0.2473; 0.6756 0.9948 0.4769; 0.8347 0.2478 0.4824; 0.6760 0.1591 0.6986; 0.8410 0.4162 0.7176; 0.6788 0.5055 0.9617; 0.8369 0.7490 0.9596; 0.8449 0.9180 0.2454; 0.6798 0.5005 0.4780; 0.8373 0.7532 0.4820; 0.6824 0.6707 0.7142; 0.8417 0.9168 0.7006", "Gd": "0.1448 0.7525 0.9748; 0.3316 0.9992 0.9775; 0.5116 0.2494 0.9848; 0.3357 0.0035 0.4723; 0.3129 0.1775 0.7215; 0.5150 0.4163 0.7188; 0.3326 0.6666 0.2225; 0.3213 0.4823 0.4665; 0.3261 0.6700 0.7225; 0.6815 0.9901 0.9715; 0.8462 0.4108 0.2221; 0.6754 0.6730 0.2227", "N": "0.9955 0.0058 0.2329; 0.1435 0.2535 0.2189; 0.9964 0.1650 0.4728; 0.1332 0.4078 0.4667; 0.9961 0.0078 0.7116; 0.1276 0.2630 0.7256; 0.9913 0.1664 0.9707; 0.1516 0.4181 0.9753; 0.0236 0.5202 0.2211; 0.1469 0.7653 0.2394; 0.9969 0.6630 0.4810; 0.1431 0.9164 0.4689; 0.9987 0.5054 0.7203; 0.1357 0.7633 0.7071; 0.9708 0.6532 0.9644; 0.1420 0.9320 0.9771; 0.3353 0.0044 0.2259; 0.5085 0.2409 0.2404; 0.3213 0.2005 0.4531; 0.5282 0.4085 0.4601; 0.3269 0.9772 0.7194; 0.5185 0.2318 0.7051; 0.3057 0.1885 0.9920; 0.5136 0.4339 0.9792; 0.3340 0.4662 0.2056; 0.5014 0.7710 0.2309; 0.3305 0.6829 0.4754; 0.5232 0.9092 0.4841; 0.3106 0.4784 0.7367; 0.5243 0.7507 0.7100; 0.3551 0.6525 0.9721; 0.5037 0.8902 0.9607; 0.6731 0.9952 0.2413; 0.8319 0.2282 0.2362; 0.6715 0.1592 0.4732; 0.8371 0.4167 0.4863; 0.6775 0.9967 0.7059; 0.8304 0.2492 0.7037; 0.6957 0.1703 0.9692; 0.8392 0.4111 0.9527; 0.6582 0.4904 0.2169; 0.8582 0.7644 0.2389; 0.6742 0.6637 0.4831; 0.8387 0.9183 0.4766; 0.6972 0.5136 0.7220; 0.8364 0.7565 0.7016; 0.6770 0.6693 0.9546; 0.8632 0.9005 0.9674"}}, "run_times": ["one route's r²SCAN+rVV10 relaxations and elastic bands in our DFT code, with starts and steps from PET-MAD (96 atoms): 1,020 s on 4 vCPUs (AMD EPYC).", "a search for paths with PET-MAD, and its r²SCAN+rVV10 saddles in our DFT code (96 atoms): 2,319 s on 8 vCPUs (AMD EPYC).", "a search for paths with PET-MAD, and its r²SCAN+rVV10 saddles in our DFT code (96 atoms): 4,765 s on 16 vCPUs (AMD EPYC).", "r²SCAN+rVV10 single points in our DFT code, with a search for lower electronic states and Bader charges (96 atoms): 548 s on 8 vCPUs (AMD EPYC).", "the phases, bands and saddle relaxed again in r²SCAN, in our DFT code, with steps from PET-MAD (96 atoms): 628 s on 4 vCPUs (AMD EPYC).", "r²SCAN single points in our DFT code, with a search for lower electronic states (96 atoms): 162 s on 8 vCPUs (AMD EPYC).", "the phases, bands and saddle relaxed again in PBEsol, in our DFT code, with steps from PET-MAD (96 atoms): 543 s on 4 vCPUs (AMD EPYC).", "PBEsol single points in our DFT code, with a search for lower electronic states (96 atoms): 182 s on 8 vCPUs (AMD EPYC).", "the phases, bands and saddle relaxed again in LDA, in our DFT code, with steps from PET-MAD (96 atoms): 477 s on 4 vCPUs (AMD EPYC).", "LDA single points in our DFT code, with a search for lower electronic states (96 atoms): 122 s on 8 vCPUs (AMD EPYC).", "HSE06 single points in our DFT code, with a search for lower electronic states (96 atoms): 37 s on one H200.", "r²SCAN+rVV10 single points in our DFT code, with a search for lower electronic states and Berry phases (96 atoms): 231 s on 8 vCPUs (AMD EPYC).", "r²SCAN single points in our DFT code, with a search for lower electronic states and Berry phases (96 atoms): 215 s on 8 vCPUs (AMD EPYC).", "PBEsol single points in our DFT code, with a search for lower electronic states and Berry phases (96 atoms): 173 s on 8 vCPUs (AMD EPYC).", "LDA single points in our DFT code, with a search for lower electronic states and Berry phases (96 atoms): 188 s on 8 vCPUs (AMD EPYC)."]}